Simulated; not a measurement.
{"formula": "OsAs2", "space_group": "Pnnm", "property": "the band gap in LAK, TASK, mTASK or HLE17, semilocal stand-ins for a hybrid", "method": {"name": "a meta-GGA made for gaps, starting from the crystal as relaxed in r²SCAN", "program": "VASP 6.6.1", "settings": {"functional": "mTASK"}, "run_in": "mTASK", "in_general": "Each meta-GGA is self-consistent on the ground state's structure and magnetic order, without spin–orbit coupling. In our tests against measured gaps, mean errors for s–p semiconductors and wide-gap insulators were: TASK +0.1 and −0.5 eV, mTASK +0.4 and +0.5, LAK −0.2 and −2.4, HLE17 −0.3 and −1.7, and r²SCAN −0.6 and −2.5. All were low for oxides with empty d shells, and TASK averaged −0.7 in oxides and fluorides. VASP gives the levels, and our own scripts find the band edges. Any check in GPAW calls Libxc through a wrapper of our own for LAK and HLE17, and makes some of its PAW files afresh."}, "values": {"band_gap_in_mTASK_in_eV": 0.95, "excess_of_the_least_direct_gap_over_the_band_gap_in_mTASK_in_eV": 0.28}, "structure": {"cell": {"a": 5.42, "b": 6.208, "c": 3.041}, "sites": [["Os", "2a", 0, 0, 0], ["As", "4g", 0.171, 0.3664, 0]], "relaxed_in": "r²SCAN", "starting_structure": "a measured one from the Crystallography Open Database"}, "notes_on_the_results": {"notes": ["Band gap in mTASK, by VASP, on the structure that r²SCAN gave: 0.95 eV, indirect, from a point near k = (0, 0.4, 0.18) to a point near k = (0, 0, 0.2). The least direct gap is 1.24 eV, at a point near k = (0, 0.26, 0.22). Here k is in the reciprocal axes of the conventional cell.", "Band gap in r²SCAN itself, by our DFT code in the ground state: 0.80 eV, indirect, from a point near k = (0, 0.37, 0.19) to a point near k = (0, 0, 0.21)."]}, "run_times": {"this_calculation": ["VASP, mTASK ground state and band-edge search (6 atoms, 168 k-points): 2.1 min on 16 vCPUs (AMD EPYC)."]}}